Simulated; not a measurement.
{"formula": "Co5CuGa6", "space_group": "P2/m", "property": "Bader charges", "method": {"name": "r²SCAN, with Bader's analysis of the density", "program": "our DFT code", "known_error": "In our tests on over 100 crystals, our DFT code's and VASP's mean charges of an element differed by 0.01 e in the median, and by about 0.3 e at most, in perchlorates, where our DFT code's match a calculation with all the electrons."}, "notes": ["Sites are numbered by element in the order of the structure's list, and are given only where an element's atoms differ by 0.05 e or more.", "A Bader charge is not an oxidation state: in a salt it's usually smaller, and in an alloy it also counts how the atoms share the space.", "Our own script averages the atoms' charges, and gives any maximum of the density on a bond between two like atoms of a non-metal or metalloid to those atoms.", "Electrons between the atoms, as in an electride, count as an atom's unless the density has a maximum there.", "The remaining notes are on the crystal's structure and ground state.", "r²SCAN puts the magnetic metals Cr, Fe and Co too low in energy beside many of their compounds, so one that has been made can seem unstable, most of all where that element is among its competing phases.", "r²SCAN can give a metal moments that are too large, or that the real one lacks, and can choose the wrong order."], "caution": "The crystal's structure or ground state is in some doubt; see the notes after the results.", "structure": {"cell": {"a": 4.038, "b": 5.849, "c": 6.331, "beta": 106.53}, "sites": [["Co", "1a", 0, 0, 0], ["Co", "2m", 0.3328, 0, 0.6716], ["Co", "2n", 0.3331, 0.5, 0.6738], ["Cu", "1b", 0, 0.5, 0], ["Ga", "2j", 0.5, 0.2426, 0], ["Ga", "4o", 0.1734, 0.2458, 0.3411]], "relaxed_in": "r²SCAN", "starting_structure": "a calculated one from the Alexandria database"}, "values": {"mean_charges_e": {"Co": -0.31, "Cu": -0.19, "Ga": 0.29}, "charges_of_unlike_sites_e": {"Co1": -0.3, "Co2": -0.35, "Co3": -0.28}, "mean_basin_volumes_Å3": {"Co": 12.1, "Cu": 11.9, "Ga": 11.8}}, "ground_state": {"method": "r²SCAN", "program": "our DFT code", "energy_above_hull_meV_per_atom": 37, "magnetic_order": "antiferromagnetic", "kind_of_order_is_decided_in_this_method": false}, "notes_on_the_results": {"notes": ["The remaining notes are on the crystal's structure and ground state.", "The magnetic order is undecided, since the lowest states are too close to rank with confidence."]}, "run_times": {"this_property": ["Our DFT code, r²SCAN single point with Bader charges (24 atoms, 288 k-points, spin-polarised): 4.5 min on 16 vCPUs (AMD EPYC)."]}}